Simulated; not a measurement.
{"formula": "Sr2GdCu2NbO8", "space_group": "I4/mcm", "property": "lattice thermal conductivity", "of": {"temperature_K": 300}, "method": {"name": "harmonic phonons by finite displacements in r²SCAN", "program": "Our DFT code for the forces and phonopy 4.13 for the interpolation, with our own scripts for the force constants and sums", "known_error": "In our tests of r²SCAN, 11 of 136 crystals with a measured structure had an imaginary mode, and in 7 crystals whose lowest mode was at 20i to 73i cm⁻¹, VASP's lay within 9 cm⁻¹ of it."}, "notes": ["Its magnetic state has less symmetry than its space group, as has any distortion that comes with it, which can split modes, and where it makes two kinds of one named point, the softer is listed.", "The remaining notes are on the crystal's structure and ground state.", "r²SCAN can choose the wrong magnetic order, or give one to a crystal that really has none."], "caution": "Some of these results are doubtful; see the notes after them.", "values": {"conductivity_W_per_m_K": null}, "structure": {"cell": {"a": 5.459, "c": 23.273}, "sites": [["Sr", "8g", 0, 0.5, 0.1], ["Gd", "4b", 0, 0.5, 0.25], ["Cu", "8f", 0, 0, 0.1803], ["Nb", "4c", 0, 0, 0], ["O", "8f", 0, 0, 0.0838], ["O", "8h", 0.183, 0.683, 0], ["O", "16l", 0.2454, 0.7454, 0.3138]], "relaxed_in": "r²SCAN", "starting_structure": "a calculated one from the Open Quantum Materials Database"}, "ground_state": {"method": "r²SCAN", "program": "our DFT code", "energy_above_hull_meV_per_atom": 2, "magnetic_order": "antiferromagnetic", "kind_of_order_is_decided_in_this_method": false}, "notes_on_the_results": {"notes": ["No conductivity was calculated, since the Boltzmann equation needs every phonon to be real.", "There are imaginary modes at 3 of the 4 wavevectors that were calculated. The lowest calculated mode is 81i cm⁻¹ at Γ. It has 53% of its kinetic energy on Nb and 41% on O, and moves the atoms mostly perpendicular to c. O moves furthest. So the crystal would distort at 0 K, unless zero-point motion prevents it. Heat can make such a structure stable, which harmonic phonons can't show.", "The remaining notes are on the crystal's structure and ground state.", "The magnetic order is undecided, since the lowest states are too close to rank with confidence.", "Without a U, the gap in r²SCAN of a compound with moments on an open d shell can be several times too narrow."]}, "run_times": {"this_property": ["Our DFT code, r²SCAN single point, 105 runs (spin-polarised): from 47 s (28 atoms, 200 k-points) to 5.9 min (56 atoms, 100 k-points) on 16 vCPUs (AMD EPYC), summing to 7.1 h.", "Our DFT code, PBEsol+U single point, 2 runs (28 atoms, 25 k-points, spin-polarised): 28 to 31 s each on 4 vCPUs (AMD EPYC).", "Our DFT code, PBEsol+U single point (28 atoms, 147 k-points, spin-polarised): 34 s on 16 vCPUs (AMD EPYC).", "Our DFT code, PBEsol+U search for the lowest filling of the orbitals (28 atoms, 9 k-points, spin-polarised, light settings): 22 s on 4 vCPUs (AMD EPYC).", "Our DFT code, PBEsol+U relaxation (28 atoms, 25 k-points, spin-polarised, 7 steps): 28 s on 16 vCPUs (AMD EPYC).", "Our DFT code, PBEsol+U single point with band energies, 2 runs (28 atoms, 147 k-points, spin-polarised): 39 s (bands at 26 k-points) and 52 s (bands at 42 k-points) on 16 vCPUs (AMD EPYC).", "Our DFT code, PBEsol+U DFPT permittivity and Born charges with their ground state (28 atoms, 64 k-points, further k-points of its own for the field's response, spin-polarised): 2.8 min on 16 vCPUs (AMD EPYC).", "phonopy, phonon spectrum and thermal properties from given force constants (28 atoms): 8 s on 4 vCPUs (AMD EPYC).", "phonopy, phonon density of states from given force constants (28 atoms): 4 s on 4 vCPUs (AMD EPYC).", "Together these used 114 vCPU-hours."]}}